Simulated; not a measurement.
{"series": "Crystals in P6_3/mmc with 2 Pt and 2 X in the primitive cell (further candidates)", "what_changes": "the element X, and at times its site or the structure's type", "about": "These values are gathered from the members' own records, and the series may have further members that aren't given here. A pair of members is compared in the methods that have both. The methods disagree on it if two put it in opposite orders, each by more than any stated margin, and it's otherwise too close to tell if one is within that margin. Signs are counted likewise. A percentage is null where the mean size is within the margin. Agreement between methods doesn't show that they're right.", "quantities": [{"quantity": "the mean ρλ at 295 K, in 1e-16 Ω m²", "methods_and_checks": ["Plane-wave PAW DFT, on perfect crystals, each at its functional's own 0 K lattice."], "members": [{"member": "PtPb (space group P6_3/mmc)", "r²SCAN": 10.2, "PBEsol": 9.99, "RPBE": 10.8, "r²SCAN with spin–orbit coupling": 10.7, "LAK": 10.3, "TASK": 10.2, "HSE06": 10.5}, {"member": "PtBi (space group P6_3/mmc)", "note": "In HSE06 the program warned of a possible lower state, with a gap or unpaired spins, though true metals can get that warning too. A search of the primitive cell found none.", "r²SCAN": 9.91, "PBEsol": 9.75, "RPBE": 10.2, "r²SCAN with spin–orbit coupling": 10.9, "LAK": 9.98, "TASK": 9.91, "HSE06": 9.86}], "agreement": {"margin": 0.05, "all methods": {"on_each_member's_sign": {"agree": 2, "disagree": 0}, "on_each_pair's_order": {"agree": 0, "disagree": 1}}, "PBEsol against r²SCAN": {"on_each_member's_sign": {"agree": 2, "disagree": 0}, "on_each_pair's_order": {"agree": 1, "disagree": 0}, "mean_difference": -0.185, "mean_absolute_difference_as_percent_of_the_mean_size": 1.8, "mean_absolute_difference_in_changes_between_members_as_percent_of_their_mean_size": 17.2}, "RPBE against r²SCAN": {"on_each_member's_sign": {"agree": 2, "disagree": 0}, "on_each_pair's_order": {"agree": 1, "disagree": 0}, "mean_difference": 0.445, "mean_absolute_difference_as_percent_of_the_mean_size": 4.4, "mean_absolute_difference_in_changes_between_members_as_percent_of_their_mean_size": 106.9}, "r²SCAN with spin–orbit coupling against r²SCAN": {"on_each_member's_sign": {"agree": 2, "disagree": 0}, "on_each_pair's_order": {"agree": 0, "disagree": 1}, "mean_difference": 0.745, "mean_absolute_difference_as_percent_of_the_mean_size": 7.4, "mean_absolute_difference_in_changes_between_members_as_percent_of_their_mean_size": 169.0}, "LAK against r²SCAN": {"on_each_member's_sign": {"agree": 2, "disagree": 0}, "on_each_pair's_order": {"agree": 1, "disagree": 0}, "mean_difference": 0.085, "mean_absolute_difference_as_percent_of_the_mean_size": 0.8, "mean_absolute_difference_in_changes_between_members_as_percent_of_their_mean_size": 10.3}, "TASK against r²SCAN": {"on_each_member's_sign": {"agree": 2, "disagree": 0}, "on_each_pair's_order": {"agree": 1, "disagree": 0}, "mean_difference": 0.0, "mean_absolute_difference_as_percent_of_the_mean_size": 0.0, "mean_absolute_difference_in_changes_between_members_as_percent_of_their_mean_size": 0.0}, "HSE06 against r²SCAN": {"on_each_member's_sign": {"agree": 2, "disagree": 0}, "on_each_pair's_order": {"agree": 1, "disagree": 0}, "mean_difference": 0.125, "mean_absolute_difference_as_percent_of_the_mean_size": 1.7, "mean_absolute_difference_in_changes_between_members_as_percent_of_their_mean_size": 120.7}}}, {"quantity": "the bulk's mean phonon-limited resistivity at 295 K, in µΩ cm", "methods_and_checks": ["Plane-wave PAW DFT, on perfect crystals, each at its functional's own 0 K lattice. The linearised Boltzmann equation was solved with harmonic phonons and their couplings from density-functional perturbation theory. It leaves out thermal expansion, anharmonicity, defects, and scattering by other electrons or by spins. A mean resistivity is that of the mean conductivity. A mean free path is the Fermi surface's ρλ over the resistivity, unless it's weighted by the current. This method missed its lab check. At room temperature the main method differed from the measured phonon-limited resistivities of 10 compounds by a factor of 1.6 on average (7 too low). Studies of one compound can differ by 70%. It differed from 16 less certain values, most of which include defects' resistance, by a factor of 1.9 on average (15 too low)."], "members": [{"member": "PtPb (space group P6_3/mmc)", "r²SCAN": 16.4, "PBEsol": 15.8, "RPBE": 21.4, "r²SCAN with spin–orbit coupling": 20.9}, {"member": "PtBi (space group P6_3/mmc)", "r²SCAN": 11.4, "PBEsol": 10.8, "RPBE": 12.5, "r²SCAN with spin–orbit coupling": 15.5}], "agreement": {"margin": 0.05, "all methods": {"on_each_member's_sign": {"agree": 2, "disagree": 0}, "on_each_pair's_order": {"agree": 1, "disagree": 0}}, "PBEsol against r²SCAN": {"on_each_member's_sign": {"agree": 2, "disagree": 0}, "on_each_pair's_order": {"agree": 1, "disagree": 0}, "mean_difference": -0.6, "mean_absolute_difference_as_percent_of_the_mean_size": 4.3, "mean_absolute_difference_in_changes_between_members_as_percent_of_their_mean_size": 0.0}, "RPBE against r²SCAN": {"on_each_member's_sign": {"agree": 2, "disagree": 0}, "on_each_pair's_order": {"agree": 1, "disagree": 0}, "mean_difference": 3.05, "mean_absolute_difference_as_percent_of_the_mean_size": 21.9, "mean_absolute_difference_in_changes_between_members_as_percent_of_their_mean_size": 78.0}, "r²SCAN with spin–orbit coupling against r²SCAN": {"on_each_member's_sign": {"agree": 2, "disagree": 0}, "on_each_pair's_order": {"agree": 1, "disagree": 0}, "mean_difference": 4.3, "mean_absolute_difference_as_percent_of_the_mean_size": 30.9, "mean_absolute_difference_in_changes_between_members_as_percent_of_their_mean_size": 8.0}}}, {"quantity": "the mean resistivity of a 10 nm square line with diffuse walls at 295 K, in µΩ cm", "methods_and_checks": ["Plane-wave PAW DFT, on perfect crystals, each at its functional's own 0 K lattice. Each film or square line is a flawless single crystal at 295 K, with the bulk's bands, and with walls that are assumed to scatter every electron diffusely. Grain boundaries, liners, surface states and confinement are left out, so the narrowest widths only show that model's limit. It's solved in the relaxation-time approximation, in which each state takes the transport time of the nearest patch of the Fermi surface in the bulk's full Boltzmann solution for scattering by phonons. A mean is over 192 evenly spread orientations, as for long grains in series. This model passed its lab check on elemental metals' films. With diffuse faces the main method differed from 16 measured rises in resistivity of thin single-crystal films, of 6 elemental metals and nearly all from one laboratory, by 39% on average (12 too low), where our limit for passing is 50%, and gave about half of the one magnet's. It differed from 12 less certain values by a factor of 1.5 on average. An earlier study of this model missed a stricter limit on more films. Lines are unchecked. No compound has a firm check."], "members": [{"member": "PtPb (space group P6_3/mmc)", "r²SCAN": 29.9, "PBEsol": 29.1, "RPBE": 35.0, "r²SCAN with spin–orbit coupling": 35.8}, {"member": "PtBi (space group P6_3/mmc)", "r²SCAN": 21.5, "PBEsol": 20.8, "RPBE": 22.8, "r²SCAN with spin–orbit coupling": 26.5}], "agreement": {"margin": 0.2, "all methods": {"on_each_member's_sign": {"agree": 2, "disagree": 0}, "on_each_pair's_order": {"agree": 1, "disagree": 0}}, "PBEsol against r²SCAN": {"on_each_member's_sign": {"agree": 2, "disagree": 0}, "on_each_pair's_order": {"agree": 1, "disagree": 0}, "mean_difference": -0.75, "mean_absolute_difference_as_percent_of_the_mean_size": 2.9, "mean_absolute_difference_in_changes_between_members_as_percent_of_their_mean_size": 1.2}, "RPBE against r²SCAN": {"on_each_member's_sign": {"agree": 2, "disagree": 0}, "on_each_pair's_order": {"agree": 1, "disagree": 0}, "mean_difference": 3.2, "mean_absolute_difference_as_percent_of_the_mean_size": 12.5, "mean_absolute_difference_in_changes_between_members_as_percent_of_their_mean_size": 45.2}, "r²SCAN with spin–orbit coupling against r²SCAN": {"on_each_member's_sign": {"agree": 2, "disagree": 0}, "on_each_pair's_order": {"agree": 1, "disagree": 0}, "mean_difference": 5.45, "mean_absolute_difference_as_percent_of_the_mean_size": 21.2, "mean_absolute_difference_in_changes_between_members_as_percent_of_their_mean_size": 10.7}}}]}